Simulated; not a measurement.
{"formula": "Sr2AuAs", "space_group": "Fm-3m", "property": "Mössbauer parameters", "of": {"nucleus": "197Au"}, "method": {"name": "r²SCAN+rVV10", "program": "dft", "known_error": "In our tests on ten salts, and no alloy, its splittings missed the measured ones by 0.4 mm/s on average, and by as much where they were small."}, "notes": ["The parameters are for atoms at rest. They are calculated with harder PAW data than usual. Velocities are for the γ ray of 77.3 keV.", "The line was fitted to shifts from −1.47 to +2.45 mm/s, so one outside that range may be further off.", "The values leave out spin–orbit coupling."], "caution": "The crystal's structure or ground state is in some doubt; see the notes after the results.", "structure": {"cell": {"a": 7.561}, "sites": [["Sr", "8c", 0.25, 0.25, 0.25], ["Au", "4a", 0, 0, 0], ["As", "4b", 0.5, 0.5, 0.5]], "relaxed_in": "r²SCAN+rVV10", "starting_structure": "a calculated one from the Materials Project"}, "values": {"sites": {"Au": {"isomer_shift_mm_per_s": null, "quadrupole_splitting_mm_per_s": 0}}}, "ground_state": {"method": "r²SCAN+rVV10", "program": "dft", "energy_above_hull_meV_per_atom": 37, "magnetic_order": "none"}, "notes_on_the_results": {"notes": ["At Au the isomer shift comes out as +8.66 mm/s.", "By Löwdin's projections, Au's d orbitals hold 9.74 electrons. These counts move charge from anions to cations, so they compare only between sites with like neighbours, and to about 0.03 electron.", "The isomer shift is against a source in Pt, from the density at the nucleus by a straight line that is fitted to the measured shifts of 12 sites. It misses those by nearly a fifth of their range, so the shift isn't given as a value.", "The remaining notes are on the crystal's structure and ground state.", "At its size, the gap in r²SCAN+rVV10 is typically 20 to 40% too narrow, by our tests, and can be under half the real one."]}, "run_times": {"this_property": ["r²SCAN+rVV10 single point with electric field gradients (4 atoms, 7×7×7 k-mesh, 800 eV cutoff): 12 s on 4 vCPUs (AMD EPYC).", "r²SCAN+rVV10 single point (4 atoms, 7×7×7 k-mesh): 7 s on 4 vCPUs (AMD EPYC).", "Together these used 76 vCPU-seconds."]}}